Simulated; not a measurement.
{"formula": "CaCu6Ge2", "space_group": "P4/mmm", "property": "electric field gradients and quadrupole couplings", "method": {"name": "r²SCAN", "program": "dft", "known_error": "In our tests on 74 crystals, 83 quadrupole couplings of various elements lay typically 10% from the measured ones, and within 25% four times in five, though small ones can be far off."}, "notes": ["The gradients are for atoms at rest. Vzz is the tensor's principal value of largest size. A coupling is the size of eQVzz/h, for the isotope's tabulated quadrupole moment Q (Stone, IAEA, INDC(NDS)-0833, 2021). A site's number counts its element's sites in the structure's order."], "caution": "Some of these results are doubtful; see the notes after them.", "structure": {"cell": {"a": 4.101, "c": 7.878}, "sites": [["Ca", "1a", 0, 0, 0], ["Cu", "1b", 0, 0, 0.5], ["Cu", "1d", 0.5, 0.5, 0.5], ["Cu", "4i", 0, 0.5, 0.322], ["Ge", "2h", 0.5, 0.5, 0.1595]], "relaxed_in": "r²SCAN", "starting_structure": "a calculated one from the Alexandria database"}, "values": {"sites": {"Ca": {"Vzz_1e21_V_per_m2": -0.14, "asymmetry": 0.0, "isotope": "43Ca", "quadrupole_coupling_size_MHz": 0.135, "highest_NQR_line_MHz": 0.029}, "Cu1": {"Vzz_1e21_V_per_m2": 2.2, "asymmetry": 0.0, "Vzz_axis": "along c", "isotope": "63Cu", "quadrupole_coupling_size_MHz": 11.7, "highest_NQR_line_MHz": 5.84}, "Cu2": {"Vzz_1e21_V_per_m2": 2.34, "asymmetry": 0.0, "Vzz_axis": "along c (towards a neighbouring Ge)", "isotope": "63Cu", "quadrupole_coupling_size_MHz": 12.5, "highest_NQR_line_MHz": 6.23}, "Cu3": {"Vzz_1e21_V_per_m2": 1.35, "asymmetry": 0.55, "Vzz_axis": "at right angles to c", "isotope": "63Cu", "quadrupole_coupling_size_MHz": 7.2, "highest_NQR_line_MHz": 3.78}, "Ge": {"Vzz_1e21_V_per_m2": 7.37, "asymmetry": 0.0, "isotope": "73Ge", "quadrupole_coupling_size_MHz": 34.9, "highest_NQR_line_MHz": 5.82}}}, "ground_state": {"method": "r²SCAN", "program": "dft", "energy_above_hull_meV_per_atom": 48, "magnetic_order": "none"}, "notes_on_the_results": {"notes": ["By Löwdin's projections, Cu1's d orbitals hold 9.82 electrons, and dxy + dx²−y² − (dxz + dyz)/2 − dz² is −0.01, with z along the axis of Vzz; Cu2's d orbitals hold 9.77 electrons, and dxy + dx²−y² − (dxz + dyz)/2 − dz² is +0.02, with z along the axis of Vzz; Cu3's d orbitals hold 9.76 electrons, and dxy + dx²−y² − (dxz + dyz)/2 − dz² is −0.06, with z along the axis of Vzz. These counts move charge from anions to cations, so they compare only between sites with like neighbours, and to about 0.03 electron. A positive imbalance makes Vzz more positive, but uneven p orbitals, which aren't counted, often outweigh it.", "At Ca and Ge, a coarser mesh of k-points may change the gradient by up to a quarter, or by 0.04 × 10²¹ V/m² where it is small."]}, "run_times": {"this_property": ["r²SCAN single point with electric field gradients (9 atoms, 2,800 k-points): 21 s on 16 vCPUs (AMD EPYC).", "r²SCAN single point with electric field gradients (9 atoms, 1,440 k-points): 48 s on 4 vCPUs (AMD EPYC).", "r²SCAN single point (9 atoms, 648 k-points): 41 s on 4 vCPUs (AMD EPYC).", "Together these used 12 vCPU-minutes."]}}